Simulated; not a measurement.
{"formula": "Sc2MgGa2", "space_group": "P4/mbm", "property": "surface energy and work function", "of": {"face": "(1 1 0)", "termination": "half a plane of Mg, with Sc at 0.78 Å beneath it as cut"}, "method": {"name": "r²SCAN on a slab", "program": "dft", "known_error": "In our r²SCAN tests, work functions were 0.2 eV too low on average and up to 0.7 (37 faces of 16 crystals), and five elements' mean surface energies within 21% of measurement; compounds' are untested."}, "notes": ["The surface stress is rough: in our test on one face of a metal, it went from 0.8 to 1.9 N/m with the mesh and the thickness.", "The cut leaves half of one plane on each side, and a face that ends in a whole plane can have very different values.", "The cut breaks 20.3 Sc–Mg (3.28 Å), 10.1 Mg–Ga (2.82 Å) and 10.1 Sc–Ga (2.82 Å) bonds per nm², for the two new faces together.", "The slab is bare and stoichiometric. A learned potential (PET-OMat) chose its cut and starting positions, from which r²SCAN relaxed it. A reconstruction may have been missed, and no other thickness was tried."], "structure": {"cell": {"a": 7.135, "c": 3.907}, "sites": [["Sc", "4g", 0.1732, 0.6732, 0], ["Mg", "2b", 0, 0, 0.5], ["Ga", "4h", 0.3754, 0.8754, 0.5]], "relaxed_in": "r²SCAN", "starting_structure": "a measured one from the Crystallography Open Database", "slab": {"atoms": 30, "thickness_A": 15.1, "surface_cell": {"a": 3.91, "b": 10.09, "gamma": 90.0}}}, "values": {"surface_energy_J_per_m2": 1.48, "work_function_eV": 3.6, "tensile_surface_stress_averaged_over_directions_N_per_m": 0.6, "outer_atoms_move_out_from_slab_middle_A": {"Mg": -0.04}}, "ground_state": {"method": "r²SCAN", "program": "dft", "energy_above_hull_meV_per_atom": 0, "magnetic_order": "none"}, "notes_on_the_results": {"notes": ["Another cut of this face gives 1.48 J/m², as the mean of its two sides."]}, "run_times": {"this_property": ["The learned potential PET-OMat, first guess at the structure, which DFT may not use (10 atoms): 12 s on 4 vCPUs (AMD EPYC).", "The learned potential PET-OMat, screening and relaxations of candidate slabs, 3 runs (at most 112 atoms): from 49 s (1 face) to 4.7 min (11 faces) on 16 vCPUs, summing to 6.3 min.", "r²SCAN relaxation in a fixed cell, 5 runs (cell with vacuum): from 41 s (20 atoms, 60 k-points, 5 steps) to 75 s (50 atoms, 24 k-points, 6 steps) on 16 vCPUs (AMD EPYC), summing to 5.2 min.", "r²SCAN single point, 8 runs: from 21 s (10 atoms, 1,120 k-points) to 1.8 min (50 atoms, 48 k-points, cell with vacuum) on 16 vCPUs, summing to 6.8 min.", "r²SCAN single point (10 atoms, 1,200 k-points): 91 s on 4 vCPUs (AMD EPYC).", "Together these used 5.0 vCPU-hours.", "These runs were for 5 cuts of its faces together."]}}